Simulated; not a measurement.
{"formula": "Nb3CrRu2", "space_group": "Cmmm", "property": "relaxed structure and formation energy", "method": {"name": "r²SCAN", "program": "dft", "known_error": "On alloys and other crystals with few anions or none in our tests, it missed measured formation enthalpies by 0.05 eV per atom and volumes by 1.5% on average. Its competing phases and elements may have used any of our builds. Put on one zero, their energies agreed within 0.13 meV per atom in nine of ten, but about one magnetic run in fifty ended in another state."}, "notes": ["A learned potential took the relaxation's first steps, and DFT finished it. No distortion of lower symmetry was looked for, except any that an order of spins or orbitals brings, so the crystal may be unstable against one.", "The hull is built from a list of measured and predicted phases of these elements, in the same method. Most of those were relaxed by a learned potential and then loosely by DFT, which in a few left the potential's cell as it was.", "In our tests the cohesive energies of 22 transition metals missed by 0.4 eV per atom on average, and a compound carries its elements' errors in proportion.", "The states at the Fermi level are averaged over about 0.1 eV.", "A label such as Nb1 counts that element's sites, in the structure's order.", "The formation energy is relative to bcc Nb, antiferromagnetic bcc Cr and hcp Ru.", "Our list of phases has no other structure of this formula, so none was compared.", "r²SCAN puts the magnetic metals Cr, Fe and Co too low in energy beside many of their compounds, so one that has been made can seem unstable, most of all where that element is among its competing phases. In our tests, the formation energies of CoSb, Co₂P, Zr₂Co, HfCo₂, FeGe, FeSi and Cr₃Si lay about 0.1 to 0.2 eV per atom above measured ones, but those of Pt's alloys with Cr or Fe (CrPt₃, FePt, FePt₃ and Fe₃Pt) lay about as far below."], "values": {"formation_energy_eV_per_atom": -0.198, "energy_above_hull_meV_per_atom": 42, "cohesive_energy_eV_per_atom": 6.09, "band_gap_eV": 0.0, "states_at_fermi_level_per_eV_per_atom": 0.48, "unenhanced_sommerfeld_coefficient_mJ_per_K2_per_mol_of_atoms": 1.12, "density_g_per_cm3": 9.59, "volume_Å3_per_atom": 15.38, "magnetic_order": "none", "dimensions_of_bonding": 3, "is_polar": false, "nearest_neighbours_Å": {"Nb–Cr": 2.65, "Nb–Ru": 2.69}, "neighbours": {"Nb1": "2 Cr at 2.68 Å, 6 Ru (2 at 2.69, 2 at 2.72 and 2 at 2.74 Å) and 6 Nb (1 at 3.06, 4 at 3.16 and 1 at 3.23 Å)", "Nb2": "3 Cr (1 at 2.65 and 2 at 2.68 Å), 5 Ru at 2.71 to 2.78 Å and 6 Nb at 3.03 to 3.27 Å", "Cr": "8 Nb (2 at 2.65 and 6 at 2.68 Å), 4 Ru (2 at 3.12 and 2 at 3.15 Å) and 2 Cr at 3.14 Å", "Ru1": "8 Nb (4 at 2.69 and 4 at 2.71 Å), 4 Cr at 3.12 Å and 2 Ru at 3.15 Å", "Ru2": "8 Nb (4 at 2.74 and 4 at 2.78 Å) and 6 Ru (4 at 3.11 and 2 at 3.15 Å)", "Ru3": "8 Nb (2 at 2.72, 2 at 2.73 and 4 at 2.75 Å), 4 Ru (2 at 3.11 and 2 at 3.15 Å) and 2 Cr at 3.15 Å"}, "lowest_mixture_of_other_formulas": [{"formula": "Nb2Ru", "space_group": "P-3m1", "share_of_atoms": 0.5, "formation_energy_eV_per_atom": -0.275, "structure_is_from": "OQMD"}, {"formula": "NbRu", "space_group": "Immm", "share_of_atoms": 0.333, "formation_energy_eV_per_atom": -0.309, "structure_is_by_analogy": true}, {"formula": "Cr", "share_of_atoms": 0.167}], "energy_above_that_mixture_meV_per_atom": 42}, "structure": {"cell": {"a": 4.422, "b": 13.256, "c": 6.294}, "sites": [["Nb", "4k", 0, 0, 0.2433], ["Nb", "8n", 0, 0.3302, 0.2403], ["Cr", "4i", 0, 0.1658, 0], ["Ru", "2b", 0.5, 0, 0], ["Ru", "2c", 0.5, 0, 0.5], ["Ru", "4j", 0, 0.1655, 0.5]], "relaxed_in": "r²SCAN", "before_relaxation": {"source": "a calculated one from the Alexandria database", "space_group": "Cmmm", "cell": {"a": 4.456, "b": 13.351, "c": 6.334}, "sites": [["Nb", "4k", 0, 0, 0.2434], ["Nb", "8n", 0, 0.3301, 0.2404], ["Cr", "4i", 0, 0.1659, 0], ["Ru", "2b", 0.5, 0, 0], ["Ru", "2c", 0.5, 0, 0.5], ["Ru", "4j", 0, 0.1651, 0.5]]}}, "notes_on_the_results": {"notes": ["No lower state came from starting with parallel or opposed spins."]}, "run_times": {"relaxation_and_ground_state": ["The learned potential PET-OMat, first guess at the structure, which DFT may not use (12 atoms): 8 s on 4 vCPUs (AMD EPYC).", "r²SCAN single point, 18 runs (12 atoms): from 10 s (200 k-points, light settings) to 34 s (144 k-points, spin-polarised, light settings) on 4 vCPUs (AMD EPYC), summing to 7.0 min.", "r²SCAN single point, 13 runs (24 atoms, spin-polarised, light settings): from 13 s (100 k-points) to 32 s (96 k-points) on 16 vCPUs (AMD EPYC), summing to 4.2 min.", "r²SCAN relaxation (12 atoms, 192 k-points, 5 steps): 12 s on 16 vCPUs (AMD EPYC).", "r²SCAN single point with band energies (12 atoms, 270 k-points, bands at 214 k-points): 15 s on 16 vCPUs (AMD EPYC).", "Together these used 1.7 vCPU-hours."]}}